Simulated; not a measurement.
{"material": "amorphous Ga₀.₆Zr₀.₄O₁.₄₆N₀.₁₆ on monolayer WSe₂", "family": "amorphous insulators on monolayer channels", "design": {"channel": "WSe2", "host": "Ga", "guest": "Zr", "share": 0.4, "nitrogen": 0.1}, "what": "one cell of amorphous Ga₀.₆Zr₀.₄O₁.₄₆N₀.₁₆", "formula": "Ga27Zr18N7O66", "method": "Quenched from the melt with the learned potential PET-MAD, which also gave the vibrations, and relaxed with its cell in r²SCAN (our DFT code). The gap with vibrations is from one snapshot, so its difference from the gap at rest is noisy. A gap is at Γ. It passes over one filled level for every 20 anions, and up to as many empty ones that are spread over fewer than ten atoms. The optical permittivity is from r²SCAN in VASP.", "check_against_measurements": {"summary": "This method failed its check, against 20 barriers for holes by photoemission on MoS₂ and WS₂ of one or more layers. A change of insulator was 1.31 eV off (root mean square), where 0.5 was allowed and predicting no change gives 1.28. The values were 1.0 eV off, and the worst, one each of TiO₂ and ZnO, 2.5 eV. Three changes of channel on silica were 0.95 eV off, against 0.57. Six conduction edges by internal photoemission were from 0.4 eV too low to 1.4 eV too high. These figures are from before hydrogen was tethered to the anions in the melt. The channel's gap, which the barrier for electrons subtracts, is unchecked, as are the density, the permittivity and the bonds.", "properties": {}}, "caveats": ["By our own rule, a cell is partly crystallised if its cations' strongest Bragg peak is over half a perfect crystal's. Glassy ones have 0.15 to 0.4 of it, and some lie between.", "The hybrid's gaps of these glasses can miss those of real films by about 2 eV either way. Silica's is 9.9 eV against a measured 8.9 (Afanas'ev and Stesmans, 2000)."], "quench_ps": 15.3, "partly_crystallised": false, "density_g_cm3": 5.221, "optical_permittivity_zz": 4.106, "gap_ev": {"r2scan": 3.498, "hse06": 4.506, "dielectric_dependent_pbe0": 5.185, "dielectric_dependent_pbe0_with_vibrations": 4.869}, "cations": {"Ga": {"anions_around": 4.481, "median_bond_angstrom": 1.896}, "Zr": {"anions_around": 6.5, "median_bond_angstrom": 2.152}}, "largest_force_left_ev_angstrom": 0.037, "structure_from_learned_potential": {"lattice_angstrom": [[11.477, 0.0, 0.0], [0.0, 11.477, 0.0], [0.0, 0.0, 11.477]], "sites_fractional": [["O", 0.4814, 0.2659, 0.5288], ["O", 0.3565, 0.5548, 0.7047], ["O", 0.8473, 0.9925, 0.484], ["O", 0.8693, 0.3634, 0.2525], ["Ga", 0.5173, 0.0153, 0.5741], ["Ga", 0.6844, 0.4202, 0.9872], ["Ga", 0.6903, 0.9175, 0.4398], ["Ga", 0.1804, 0.9108, 0.1749], ["O", 0.529, 0.3728, 0.0021], ["O", 0.2748, 0.0485, 0.177], ["O", 0.6605, 0.4236, 0.4021], ["Ga", 0.7245, 0.4978, 0.6987], ["Zr", 0.8283, 0.1412, 0.5795], ["O", 0.8195, 0.7859, 0.6752], ["Ga", 0.1927, 0.8718, 0.8622], ["Zr", 0.1053, 0.365, 0.599], ["Ga", 0.6492, 0.7528, 0.6778], ["O", 0.8419, 0.5042, 0.588], ["O", 0.2573, 0.8926, 0.3234], ["Ga", 0.2957, 0.6901, 0.1025], ["O", 0.035, 0.3951, 0.0276], ["Ga", 0.083, 0.6086, 0.2669], ["O", 0.0078, 0.7619, 0.5259], ["Ga", 0.9875, 0.9255, 0.5278], ["O", 0.1562, 0.6191, 0.003], ["O", 0.4866, 0.9482, 0.1434], ["Ga", 0.2342, 0.1987, 0.1914], ["Zr", 0.9333, 0.3645, 0.8871], ["O", 0.7005, 0.6329, 0.7897], ["O", 0.5578, 0.8858, 0.3404], ["O", 0.3198, 0.3009, 0.099], ["O", 0.1197, 0.4485, 0.2254], ["O", 0.4835, 0.0967, 0.7094], ["Ga", 0.1446, 0.6711, 0.5376], ["O", 0.4415, 0.7043, 0.0329], ["O", 0.834, 0.9697, 0.874], ["O", 0.8608, 0.7677, 0.9753], ["O", 0.9758, 0.9849, 0.6847], ["O", 0.1942, 0.2032, 0.6078], ["Ga", 0.4806, 0.3257, 0.1481], ["Zr", 0.0358, 0.756, 0.0398], ["Zr", 0.8489, 0.4082, 0.4199], ["O", 0.2452, 0.4453, 0.9114], ["Zr", 0.549, 0.7778, 0.1764], ["N", 0.024, 0.9202, 0.1131], ["O", 0.4396, 0.1588, 0.3272], ["O", 0.0755, 0.1986, 0.151], ["O", 0.116, 0.5575, 0.6437], ["Zr", 0.786, 0.637, 0.2057], ["N", 0.6538, 0.0669, 0.9873], ["Zr", 0.0912, 0.1226, 0.7503], ["Ga", 0.1885, 0.4664, 0.0656], ["Zr", 0.7669, 0.9103, 0.039], ["O", 0.1207, 0.9957, 0.4925], ["O", 0.239, 0.9748, 0.7271], ["O", 0.2398, 0.2743, 0.3342], ["O", 0.4369, 0.3264, 0.7542], ["O", 0.6539, 0.6405, 0.5533], ["Zr", 0.0057, 0.0778, 0.0343], ["Ga", 0.4831, 0.7891, 0.9051], ["O", 0.6178, 0.8903, 0.5905], ["Zr", 0.3187, 0.2002, 0.4786], ["O", 0.2242, 0.8355, 0.0229], ["Ga", 0.5885, 0.5682, 0.4158], ["O", 0.105, 0.0116, 0.8992], ["O", 0.6177, 0.635, 0.2744], ["O", 0.9761, 0.1895, 0.8808], ["O", 0.7345, 0.8059, 0.1781], ["O", 0.7743, 0.2472, 0.4559], ["Zr", 0.4121, 0.9885, 0.3067], ["O", 0.6173, 0.8309, 0.9866], ["N", 0.1891, 0.6084, 0.391], ["N", 0.7116, 0.1714, 0.7127], ["Ga", 0.0011, 0.3436, 0.1777], ["Ga", 0.357, 0.0681, 0.8075], ["O", 0.7658, 0.4178, 0.8357], ["O", 0.0445, 0.7873, 0.8472], ["Ga", 0.9171, 0.8646, 0.7802], ["O", 0.3951, 0.7298, 0.2503], ["O", 0.0688, 0.3888, 0.7737], ["N", 0.3728, 0.022, 0.4973], ["O", 0.86, 0.5799, 0.3664], ["O", 0.4331, 0.5449, 0.4521], ["Ga", 0.5657, 0.2467, 0.69], ["Ga", 0.2934, 0.7415, 0.3737], ["Zr", 0.2981, 0.4548, 0.3306], ["Ga", 0.4976, 0.0223, 0.0037], ["Ga", 0.2502, 0.9348, 0.5602], ["Ga", 0.7225, 0.1789, 0.0901], ["O", 0.4595, 0.383, 0.2942], ["O", 0.6169, 0.2363, 0.1981], ["O", 0.4229, 0.1495, 0.9461], ["Zr", 0.8435, 0.6799, 0.5195], ["Ga", 0.3551, 0.7128, 0.685], ["O", 0.2777, 0.3894, 0.5196], ["O", 0.9727, 0.2219, 0.6379], ["Ga", 0.806, 0.6244, 0.9159], ["O", 0.8415, 0.0703, 0.1118], ["N", 0.7373, 0.5595, 0.051], ["O", 0.6046, 0.4099, 0.6444], ["O", 0.7939, 0.3, 0.0155], ["O", 0.2516, 0.7274, 0.8064], ["Ga", 0.7221, 0.086, 0.8433], ["Zr", 0.3574, 0.3084, 0.906], ["O", 0.499, 0.7562, 0.7492], ["O", 0.0184, 0.3853, 0.4581], ["O", 0.629, 0.0812, 0.4682], ["Zr", 0.1311, 0.5696, 0.8243], ["O", 0.16, 0.7342, 0.1931], ["O", 0.956, 0.5605, 0.8721], ["Zr", 0.4304, 0.4462, 0.6044], ["Zr", 0.5959, 0.2529, 0.3826], ["O", 0.2428, 0.1911, 0.8306], ["O", 0.3078, 0.5319, 0.1622], ["O", 0.9614, 0.6441, 0.1682], ["O", 0.41, 0.934, 0.8948], ["O", 0.7791, 0.7888, 0.4094], ["N", 0.2823, 0.7707, 0.548]]}, "structure_after_r2scan": {"lattice_angstrom": [[11.225, 0.038, -0.345], [0.038, 11.714, -0.188], [-0.345, -0.188, 11.331]], "sites_fractional": [["O", 0.4777, 0.2659, 0.5308], ["O", 0.3928, 0.5753, 0.7029], ["O", 0.839, 0.9788, 0.4757], ["O", 0.8691, 0.3522, 0.2379], ["Ga", 0.5254, 0.0162, 0.5755], ["Ga", 0.6835, 0.4245, 0.99], ["Ga", 0.7, 0.8894, 0.4391], ["Ga", 0.1556, 0.9087, 0.1811], ["O", 0.5258, 0.3772, 0.0078], ["O", 0.2583, 0.0433, 0.1814], ["O", 0.6684, 0.4318, 0.3885], ["Ga", 0.7267, 0.4986, 0.6927], ["Zr", 0.8161, 0.1336, 0.5726], ["O", 0.8248, 0.7769, 0.6763], ["Ga", 0.2103, 0.8762, 0.879], ["Zr", 0.1069, 0.3549, 0.6014], ["Ga", 0.6518, 0.7535, 0.6763], ["O", 0.8469, 0.4995, 0.5848], ["O", 0.2262, 0.9007, 0.3374], ["Ga", 0.2941, 0.6919, 0.1108], ["O", 0.0311, 0.3945, 0.0125], ["Ga", 0.0605, 0.602, 0.2727], ["O", 0.0116, 0.7562, 0.5333], ["Ga", 0.977, 0.9117, 0.5415], ["O", 0.1658, 0.6161, 0.0039], ["O", 0.4886, 0.959, 0.151], ["Ga", 0.2349, 0.1962, 0.1819], ["Zr", 0.9224, 0.3404, 0.8757], ["O", 0.6941, 0.6307, 0.7816], ["O", 0.5642, 0.8915, 0.3437], ["O", 0.3123, 0.3053, 0.0959], ["O", 0.1156, 0.45, 0.2177], ["O", 0.4952, 0.0964, 0.717], ["Ga", 0.153, 0.6656, 0.5427], ["O", 0.439, 0.7082, 0.0387], ["O", 0.8515, 0.9831, 0.8919], ["O", 0.8512, 0.7783, 0.9472], ["O", 0.9554, 0.9761, 0.6943], ["O", 0.1978, 0.2005, 0.5971], ["Ga", 0.4812, 0.3272, 0.1499], ["Zr", 0.0316, 0.7429, 0.0308], ["Zr", 0.8518, 0.4004, 0.4046], ["O", 0.2416, 0.4406, 0.9068], ["Zr", 0.5503, 0.7889, 0.1709], ["N", 0.0022, 0.9104, 0.0953], ["O", 0.4389, 0.1469, 0.3269], ["O", 0.0736, 0.1989, 0.1306], ["O", 0.128, 0.5575, 0.6501], ["Zr", 0.7832, 0.6421, 0.2176], ["N", 0.66, 0.0651, 0.9901], ["Zr", 0.0977, 0.1006, 0.7246], ["Ga", 0.1958, 0.4637, 0.0659], ["Zr", 0.7765, 0.9161, 0.0481], ["O", 0.1046, 0.0029, 0.5347], ["O", 0.2475, 0.9776, 0.7217], ["O", 0.235, 0.2737, 0.327], ["O", 0.4462, 0.333, 0.7563], ["O", 0.6562, 0.6403, 0.5477], ["Zr", 0.0022, 0.0704, 0.0154], ["Ga", 0.4633, 0.7925, 0.9054], ["O", 0.6298, 0.8917, 0.587], ["Zr", 0.319, 0.1997, 0.4719], ["O", 0.2179, 0.8316, 0.0413], ["Ga", 0.5831, 0.5675, 0.4071], ["O", 0.1213, 0.0117, 0.8975], ["O", 0.6063, 0.6409, 0.2695], ["O", 0.9738, 0.1786, 0.8692], ["O", 0.7423, 0.8059, 0.1792], ["O", 0.7802, 0.2468, 0.4469], ["Zr", 0.3988, 0.978, 0.3067], ["O", 0.6085, 0.84, 0.9958], ["N", 0.186, 0.6049, 0.3925], ["N", 0.7263, 0.183, 0.7235], ["Ga", 0.0009, 0.3406, 0.1606], ["Ga", 0.3634, 0.0716, 0.8074], ["O", 0.7625, 0.4254, 0.8369], ["O", 0.0617, 0.784, 0.8443], ["Ga", 0.9163, 0.8573, 0.798], ["O", 0.3843, 0.7662, 0.2524], ["O", 0.0433, 0.3989, 0.7663], ["N", 0.3737, 0.0214, 0.4954], ["O", 0.8988, 0.5727, 0.3619], ["O", 0.4307, 0.5398, 0.4489], ["Ga", 0.5716, 0.2476, 0.6909], ["Ga", 0.2702, 0.7452, 0.364], ["Zr", 0.2918, 0.453, 0.3336], ["Ga", 0.5026, 0.0265, 0.0116], ["Ga", 0.2526, 0.9353, 0.5554], ["Ga", 0.7289, 0.1823, 0.0987], ["O", 0.456, 0.371, 0.3011], ["O", 0.617, 0.2348, 0.2016], ["O", 0.4288, 0.1565, 0.9531], ["Zr", 0.8522, 0.6653, 0.5284], ["Ga", 0.3676, 0.7268, 0.6831], ["O", 0.276, 0.3888, 0.5226], ["O", 0.9747, 0.2101, 0.6283], ["Ga", 0.7926, 0.6273, 0.9202], ["O", 0.851, 0.0781, 0.1231], ["N", 0.7281, 0.5667, 0.0538], ["O", 0.6124, 0.4035, 0.6301], ["O", 0.7865, 0.2953, 0.0071], ["O", 0.2985, 0.7501, 0.8266], ["Ga", 0.7293, 0.0927, 0.8502], ["Zr", 0.3588, 0.3085, 0.9014], ["O", 0.5115, 0.788, 0.7485], ["O", 0.0242, 0.377, 0.4547], ["O", 0.6327, 0.1035, 0.4932], ["Zr", 0.1122, 0.56, 0.8285], ["O", 0.1467, 0.7282, 0.2037], ["O", 0.9516, 0.5846, 0.8845], ["Zr", 0.4343, 0.4496, 0.6066], ["Zr", 0.5922, 0.2509, 0.3866], ["O", 0.243, 0.1939, 0.8182], ["O", 0.3138, 0.5364, 0.1738], ["O", 0.9487, 0.6422, 0.1512], ["O", 0.3955, 0.9434, 0.9075], ["O", 0.7849, 0.7597, 0.4008], ["N", 0.2818, 0.7746, 0.5461]]}, "run_times": ["r²SCAN and HSE06 on the channel in our DFT code, 2 runs (3 to 12 atoms): 24 to 45 s each on 16 vCPUs (AMD EPYC, Intel Xeon).", "melt, quench and vibrations of the glass with PET-MAD, 6 runs (118 atoms): 2,119 to 3,354 s each on 4 vCPUs (AMD EPYC).", "r²SCAN relaxation of the glass in our DFT code, 6 runs (118 atoms): 194 to 654 s each on 16 vCPUs (AMD EPYC).", "levels of the glass in our DFT code, once with HSE06 and twice with dielectric-dependent PBE0, 6 runs (118 atoms): 356 to 758 s each on 16 vCPUs (AMD EPYC, Intel Xeon).", "melt and quench of the film with PET-MAD, 16 runs (143 atoms): 2,160 to 3,757 s each on 4 vCPUs (AMD EPYC).", "relaxation of the sheet on the film with PET-MAD and D3, 16 runs (179 atoms): 588 to 1,234 s each on 4 vCPUs (AMD EPYC).", "r²SCAN+rVV10 relaxation of the stack in our DFT code, 16 runs (179 atoms): 93 to 148 s each on 16 vCPUs (AMD EPYC, Intel Xeon)."]}